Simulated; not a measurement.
{"material": "monolayer phosphorene on Cu(111)", "family": "contacts to monolayer semiconductors", "design": {"channel": "phosphorene", "contact": "Cu", "face": null}, "system": "monolayer phosphorene on Cu(111)", "channel": "phosphorene", "contact": "Cu", "contact_structure": "fcc", "contact_face": "(111)", "method": "One unstrained sheet on a slab of the contact, relaxed in r²SCAN+rVV10 by our DFT code, with 0.1 eV of Gaussian smearing, from a structure that the learned potential PET-MAD had chosen and relaxed. The free sheet's HSE06 band edges, with spin–orbit shifts from r²SCAN in VASP, are placed by the electrostatic potential at the sheet's innermost atoms. The values are the cells' weighted mean.", "check_against_measurements": {"summary": "Against published spectra of 18 monolayers on clean conductors (such as those of Bruix et al.), hole barriers were 0.20 eV off (root mean square, and 0.64 at worst), and the change from one channel to another 0.13 eV off, while three monolayer transistors' electron barriers (Xing et al. and Liu et al.) were 0.16 to 0.63 eV under the calculated ones. The change from one contact to another is much less sure: in those spectra it was 0.23 eV off, no better than predicting no change (0.20), and in devices, mostly of thicker flakes that were calculated as one sheet, it was 0.34 eV off against 0.42, a gain that rests on one laboratory's series, with only 5 of 14 large calculated changes measured at half their size or more. One more measured contact gave no result, as its relaxation didn't settle. A later comparison, with one spectrum each of MoSSe, WSSe, PtTe₂, phosphorene, arsenene and PbI₂ (such as that of Sakano et al.), was worse: their hole barriers were 0.38 eV off (0.73 for phosphorene), and a change of channel 0.41 eV, against 0.73 for predicting none. Beyond those, only the dichalcogenides of Mo and W, PtSe₂, InSe and GaSe were compared. The other properties, the metallic compounds and most of the other contacts weren't.", "properties": {"electron barrier": {"bar": "missed, with an error of 0.23 eV in a change of contact in spectra, against 0.20 for predicting no change, though it met the bar in devices and, over all the spectra, for a change of channel", "least_change_taken_as_resolved": "0.45 eV"}, "hole barrier": {"bar": "missed, with an error of 0.23 eV in a change of contact in spectra, against 0.20 for predicting no change, though it met the bar in devices and, over all the spectra, for a change of channel", "least_change_taken_as_resolved": "0.45 eV"}}, "failed": {"a barrier's change between two contacts, against spectra": "an error in a change of 0.23 eV, against a bar of 0.40 and 0.20 for predicting no change, though it beat that against devices"}}, "limits": "This is an ideal, clean and static contact to an undoped sheet, unlike a metal that is evaporated straight onto one. The free sheet's edges are moved rigidly, which leaves out the contact's screening of the gap and the mixing of their states. Barriers read from transistors can be far lower. Only pure Fe, Co and Ni have spin, and no charge density wave is looked for, though a contact's free top layer can relax into one. The sheet can shift one thin slab's work function by up to about 0.3 eV.", "caution": "Some of these results are doubtful; see the notes after them.", "definitions": "The electron barrier is the sheet's conduction edge less the Fermi level, and the hole barrier the Fermi level less its valence edge. The spacing is between the two facing planes of atoms. The work of separation parts the two without letting either relax.", "free_sheet": {"structure": "black phosphorus", "lattice_A": [3.287, 4.587], "ionisation_energy_eV": 5.432, "electron_affinity_eV": 3.915}, "values": {"electron_barrier_eV": 0.443, "hole_barrier_eV": 1.074, "work_function_of_slab_underside_eV": 4.952, "vacuum_level_change_on_adding_sheet_eV": -0.317, "rigid_work_of_separation_J_per_m2": 1.458, "spacing_between_outer_planes_A": 2.169}, "cells": [{"contact_thickness": "5 planes", "contact_strains": [0.0284, -0.0292], "area_A2": 60.3, "weight": 0.5, "values": {"electron_barrier_eV": 0.447, "hole_barrier_eV": 1.07, "work_function_of_slab_underside_eV": 4.944, "vacuum_level_change_on_adding_sheet_eV": -0.304, "rigid_work_of_separation_J_per_m2": 1.461, "spacing_between_outer_planes_A": 2.171}, "largest_force_eV_per_A": 0.039, "structure_from_learned_potential": {"cell_A": [[6.573, 0.0, 0.0], [0.0, 9.173, 0.0], [0.0, 0.0, 26.598]], "symbols": ["P", "P", "P", "P", "P", "P", "P", "P", "P", "P", "P", "P", "P", "P", "P", "P", "Cu", "Cu", "Cu", "Cu", "Cu", "Cu", "Cu", "Cu", "Cu", "Cu", "Cu", "Cu", "Cu", "Cu", "Cu", "Cu", "Cu", "Cu", "Cu", "Cu", "Cu", "Cu", "Cu", "Cu", "Cu", "Cu", "Cu", "Cu", "Cu", "Cu", "Cu", "Cu", "Cu", "Cu", "Cu", "Cu", "Cu", "Cu", "Cu", "Cu", "Cu", "Cu", "Cu", "Cu", "Cu", "Cu", "Cu", "Cu", "Cu", "Cu", "Cu", "Cu", "Cu", "Cu", "Cu"], "positions_A": [[5.232, 8.376, 19.524], [6.857, 9.822, 19.564], [6.834, 10.599, 17.349], [5.204, 12.109, 17.368], [5.198, 12.885, 19.589], [6.818, 14.34, 19.533], [6.866, 15.18, 17.355], [5.2, 16.684, 17.346], [8.492, 8.372, 19.594], [10.151, 9.793, 19.49], [10.112, 10.628, 17.307], [8.478, 12.112, 17.302], [8.471, 12.923, 19.508], [10.135, 14.338, 19.598], [10.143, 15.22, 17.495], [8.489, 16.652, 17.495], [4.83, 1.689, 15.14], [2.538, 0.829, 15.212], [0.112, 0.097, 15.359], [5.395, 4.129, 15.327], [2.984, 3.386, 15.198], [0.682, 2.526, 15.123], [6.051, 6.681, 15.129], [3.625, 5.817, 15.19], [1.194, 5.032, 15.317], [4.339, 8.348, 15.276], [1.888, 7.588, 15.182], [5.179, 0.278, 13.164], [2.789, 8.617, 13.164], [0.398, 7.783, 13.164], [5.776, 2.78, 13.164], [3.386, 1.946, 13.164], [0.996, 1.112, 13.164], [6.374, 5.282, 13.164], [3.984, 4.448, 13.164], [1.594, 3.614, 13.164], [4.581, 6.949, 13.164], [2.191, 6.115, 13.164], [5.577, 8.061, 11.107], [3.187, 7.227, 11.107], [0.797, 6.393, 11.107], [6.175, 1.39, 11.107], [3.785, 0.556, 11.107], [1.394, 8.895, 11.107], [0.199, 3.892, 11.107], [4.382, 3.058, 11.107], [1.992, 2.224, 11.107], [4.98, 5.559, 11.107], [2.59, 4.726, 11.107], [5.976, 6.671, 9.047], [3.585, 5.837, 9.047], [1.195, 5.004, 9.047], [0.0, 0.0, 9.047], [4.183, 8.339, 9.047], [1.793, 7.505, 9.047], [0.598, 2.502, 9.047], [4.781, 1.668, 9.047], [2.39, 0.834, 9.047], [5.378, 4.17, 9.047], [2.988, 3.336, 9.047], [6.374, 5.282, 7.0], [3.984, 4.448, 7.0], [1.594, 3.614, 7.0], [0.398, 7.783, 7.0], [4.581, 6.949, 7.0], [2.191, 6.115, 7.0], [0.996, 1.112, 7.0], [5.179, 0.278, 7.0], [2.789, 8.617, 7.0], [5.776, 2.78, 7.0], [3.386, 1.946, 7.0]]}, "structure_after_dft": {"cell_A": [[6.573, 0.0, 0.0], [0.0, 9.173, 0.0], [0.0, 0.0, 26.598]], "symbols": ["P", "P", "P", "P", "P", "P", "P", "P", "P", "P", "P", "P", "P", "P", "P", "P", "Cu", "Cu", "Cu", "Cu", "Cu", "Cu", "Cu", "Cu", "Cu", "Cu", "Cu", "Cu", "Cu", "Cu", "Cu", "Cu", "Cu", "Cu", "Cu", "Cu", "Cu", "Cu", "Cu", "Cu", "Cu", "Cu", "Cu", "Cu", "Cu", "Cu", "Cu", "Cu", "Cu", "Cu", "Cu", "Cu", "Cu", "Cu", "Cu", "Cu", "Cu", "Cu", "Cu", "Cu", "Cu", "Cu", "Cu", "Cu", "Cu", "Cu", "Cu", "Cu", "Cu", "Cu", "Cu"], "positions_A": [[5.247, 8.364, 19.589], [6.868, 9.822, 19.611], [6.852, 10.578, 17.346], [5.215, 12.103, 17.35], [5.202, 12.869, 19.617], [6.821, 14.329, 19.596], [6.882, 15.17, 17.375], [5.203, 16.686, 17.37], [8.508, 8.37, 19.62], [10.173, 9.801, 19.559], [10.122, 10.593, 17.321], [8.5, 12.111, 17.314], [8.468, 12.895, 19.557], [10.136, 14.322, 19.62], [10.144, 15.201, 17.492], [8.504, 16.66, 17.49], [4.82, 1.705, 15.141], [2.524, 0.851, 15.193], [0.102, 0.108, 15.306], [5.385, 4.137, 15.291], [2.975, 3.392, 15.187], [0.67, 2.532, 15.137], [6.039, 6.703, 15.152], [3.614, 5.836, 15.192], [1.183, 5.054, 15.277], [4.32, 8.357, 15.268], [1.878, 7.589, 15.184], [5.179, 0.278, 13.159], [2.789, 8.617, 13.159], [0.398, 7.783, 13.159], [5.776, 2.78, 13.159], [3.386, 1.946, 13.159], [0.996, 1.112, 13.159], [6.374, 5.282, 13.159], [3.984, 4.448, 13.159], [1.594, 3.614, 13.159], [4.581, 6.949, 13.159], [2.191, 6.115, 13.159], [5.577, 8.061, 11.1], [3.187, 7.227, 11.1], [0.797, 6.393, 11.1], [6.175, 1.39, 11.1], [3.785, 0.556, 11.1], [1.394, 8.895, 11.1], [0.199, 3.892, 11.1], [4.382, 3.058, 11.1], [1.992, 2.224, 11.1], [4.98, 5.559, 11.1], [2.59, 4.726, 11.1], [5.976, 6.671, 9.045], [3.585, 5.837, 9.045], [1.195, 5.004, 9.045], [0.0, 0.0, 9.045], [4.183, 8.339, 9.045], [1.793, 7.505, 9.045], [0.598, 2.502, 9.045], [4.781, 1.668, 9.045], [2.39, 0.834, 9.045], [5.378, 4.17, 9.045], [2.988, 3.336, 9.045], [6.374, 5.282, 7.004], [3.984, 4.448, 7.004], [1.594, 3.614, 7.004], [0.398, 7.783, 7.004], [4.581, 6.949, 7.004], [2.191, 6.115, 7.004], [0.996, 1.112, 7.004], [5.179, 0.278, 7.004], [2.789, 8.617, 7.004], [5.776, 2.78, 7.004], [3.386, 1.946, 7.004]]}}, {"contact_thickness": "6 planes", "contact_strains": [0.0284, -0.0292], "area_A2": 60.3, "weight": 0.5, "values": {"electron_barrier_eV": 0.439, "hole_barrier_eV": 1.078, "work_function_of_slab_underside_eV": 4.96, "vacuum_level_change_on_adding_sheet_eV": -0.331, "rigid_work_of_separation_J_per_m2": 1.455, "spacing_between_outer_planes_A": 2.168}, "largest_force_eV_per_A": 0.036, "structure_from_learned_potential": {"cell_A": [[6.573, 0.0, 0.0], [0.0, 9.173, 0.0], [0.0, 0.0, 28.672]], "symbols": ["P", "P", "P", "P", "P", "P", "P", "P", "P", "P", "P", "P", "P", "P", "P", "P", "Cu", "Cu", "Cu", "Cu", "Cu", "Cu", "Cu", "Cu", "Cu", "Cu", "Cu", "Cu", "Cu", "Cu", "Cu", "Cu", "Cu", "Cu", "Cu", "Cu", "Cu", "Cu", "Cu", "Cu", "Cu", "Cu", "Cu", "Cu", "Cu", "Cu", "Cu", "Cu", "Cu", "Cu", "Cu", "Cu", "Cu", "Cu", "Cu", "Cu", "Cu", "Cu", "Cu", "Cu", "Cu", "Cu", "Cu", "Cu", "Cu", "Cu", "Cu", "Cu", "Cu", "Cu", "Cu", "Cu", "Cu", "Cu", "Cu", "Cu", "Cu", "Cu", "Cu", "Cu", "Cu", "Cu"], "positions_A": [[5.475, 0.414, 21.575], [7.138, 1.83, 21.672], [7.145, 2.716, 19.571], [5.49, 4.147, 19.57], [5.496, 5.038, 21.671], [7.155, 6.46, 21.563], [7.12, 7.29, 19.378], [5.487, 8.776, 19.37], [8.773, 0.376, 21.658], [10.394, 1.829, 21.601], [10.442, 2.674, 19.426], [8.775, 4.18, 19.421], [8.81, 5.044, 21.6], [10.435, 6.49, 21.643], [10.414, 7.264, 19.425], [8.784, 8.774, 19.438], [4.779, 1.697, 17.392], [2.408, 0.796, 17.4], [-0.002, 0.051, 17.27], [5.472, 4.253, 17.256], [3.062, 3.345, 17.202], [0.634, 2.483, 17.266], [6.123, 6.667, 17.284], [3.696, 5.935, 17.433], [1.35, 5.013, 17.348], [4.268, 8.364, 17.197], [1.843, 7.526, 17.214], [5.179, 0.278, 15.236], [2.789, 8.617, 15.236], [0.398, 7.783, 15.236], [5.776, 2.78, 15.236], [3.386, 1.946, 15.236], [0.996, 1.112, 15.236], [6.374, 5.282, 15.236], [3.984, 4.448, 15.236], [1.594, 3.614, 15.236], [4.581, 6.949, 15.236], [2.191, 6.115, 15.236], [5.577, 8.061, 13.176], [3.187, 7.227, 13.176], [0.797, 6.393, 13.176], [6.175, 1.39, 13.176], [3.785, 0.556, 13.176], [1.394, 8.895, 13.176], [0.199, 3.892, 13.176], [4.382, 3.058, 13.176], [1.992, 2.224, 13.176], [4.98, 5.559, 13.176], [2.59, 4.726, 13.176], [5.976, 6.671, 11.109], [3.585, 5.837, 11.109], [1.195, 5.004, 11.109], [0.0, 0.0, 11.109], [4.183, 8.339, 11.109], [1.793, 7.505, 11.109], [0.598, 2.502, 11.109], [4.781, 1.668, 11.109], [2.39, 0.834, 11.109], [5.378, 4.17, 11.109], [2.988, 3.336, 11.109], [6.374, 5.282, 9.048], [3.984, 4.448, 9.048], [1.594, 3.614, 9.048], [0.398, 7.783, 9.048], [4.581, 6.949, 9.048], [2.191, 6.115, 9.048], [0.996, 1.112, 9.048], [5.179, 0.278, 9.048], [2.789, 8.617, 9.048], [5.776, 2.78, 9.048], [3.386, 1.946, 9.048], [0.199, 3.892, 7.0], [4.382, 3.058, 7.0], [1.992, 2.224, 7.0], [0.797, 6.393, 7.0], [4.98, 5.559, 7.0], [2.59, 4.726, 7.0], [1.394, 8.895, 7.0], [5.577, 8.061, 7.0], [3.187, 7.227, 7.0], [6.175, 1.39, 7.0], [3.785, 0.556, 7.0]]}, "structure_after_dft": {"cell_A": [[6.573, 0.0, 0.0], [0.0, 9.173, 0.0], [0.0, 0.0, 28.672]], "symbols": ["P", "P", "P", "P", "P", "P", "P", "P", "P", "P", "P", "P", "P", "P", "P", "P", "Cu", "Cu", "Cu", "Cu", "Cu", "Cu", "Cu", "Cu", "Cu", "Cu", "Cu", "Cu", "Cu", "Cu", "Cu", "Cu", "Cu", "Cu", "Cu", "Cu", "Cu", "Cu", "Cu", "Cu", "Cu", "Cu", "Cu", "Cu", "Cu", "Cu", "Cu", "Cu", "Cu", "Cu", "Cu", "Cu", "Cu", "Cu", "Cu", "Cu", "Cu", "Cu", "Cu", "Cu", "Cu", "Cu", "Cu", "Cu", "Cu", "Cu", "Cu", "Cu", "Cu", "Cu", "Cu", "Cu", "Cu", "Cu", "Cu", "Cu", "Cu", "Cu", "Cu", "Cu", "Cu", "Cu"], "positions_A": [[5.479, 0.392, 21.611], [7.144, 1.82, 21.68], [7.15, 2.695, 19.552], [5.514, 4.156, 19.555], [5.516, 5.032, 21.685], [7.178, 6.463, 21.619], [7.131, 7.258, 19.384], [5.51, 8.77, 19.382], [8.784, 0.367, 21.674], [10.403, 1.826, 21.648], [10.462, 2.666, 19.439], [8.782, 4.182, 19.434], [8.824, 5.025, 21.65], [10.445, 6.481, 21.673], [10.433, 7.244, 19.42], [8.793, 8.768, 19.416], [4.761, 1.722, 17.342], [2.392, 0.802, 17.363], [-0.019, 0.063, 17.259], [5.456, 4.257, 17.25], [3.045, 3.369, 17.216], [0.618, 2.502, 17.255], [6.102, 6.688, 17.264], [3.679, 5.951, 17.38], [1.325, 5.022, 17.333], [4.251, 8.373, 17.206], [1.822, 7.544, 17.208], [5.179, 0.278, 15.226], [2.789, 8.617, 15.226], [0.398, 7.783, 15.226], [5.776, 2.78, 15.226], [3.386, 1.946, 15.226], [0.996, 1.112, 15.226], [6.374, 5.282, 15.226], [3.984, 4.448, 15.226], [1.594, 3.614, 15.226], [4.581, 6.949, 15.226], [2.191, 6.115, 15.226], [5.577, 8.061, 13.169], [3.187, 7.227, 13.169], [0.797, 6.393, 13.169], [6.175, 1.39, 13.169], [3.785, 0.556, 13.169], [1.394, 8.895, 13.169], [0.199, 3.892, 13.169], [4.382, 3.058, 13.169], [1.992, 2.224, 13.169], [4.98, 5.559, 13.169], [2.59, 4.726, 13.169], [5.976, 6.671, 11.11], [3.585, 5.837, 11.11], [1.195, 5.004, 11.11], [0.0, 0.0, 11.11], [4.183, 8.339, 11.11], [1.793, 7.505, 11.11], [0.598, 2.502, 11.11], [4.781, 1.668, 11.11], [2.39, 0.834, 11.11], [5.378, 4.17, 11.11], [2.988, 3.336, 11.11], [6.374, 5.282, 9.056], [3.984, 4.448, 9.056], [1.594, 3.614, 9.056], [0.398, 7.783, 9.056], [4.581, 6.949, 9.056], [2.191, 6.115, 9.056], [0.996, 1.112, 9.056], [5.179, 0.278, 9.056], [2.789, 8.617, 9.056], [5.776, 2.78, 9.056], [3.386, 1.946, 9.056], [0.199, 3.892, 7.015], [4.382, 3.058, 7.015], [1.992, 2.224, 7.015], [0.797, 6.393, 7.015], [4.98, 5.559, 7.015], [2.59, 4.726, 7.015], [1.394, 8.895, 7.015], [5.577, 8.061, 7.015], [3.187, 7.227, 7.015], [6.175, 1.39, 7.015], [3.785, 0.556, 7.015]]}}], "notes_on_the_results": {"notes": ["the sheet is chemically bound, by over 1 J/m², so mixed states may lie in its gap, and the barriers only say where the free sheet's edges would lie"]}, "run_times": ["starting structure from the learned potential PET-MAD, 2 runs (71 to 82 atoms): 60 s each on 16 vCPUs (Intel Xeon).", "r²SCAN+rVV10 relaxation in our DFT code, 2 runs (71 to 82 atoms): 195 to 335 s each on 16 vCPUs (AMD EPYC, Intel Xeon).", "r²SCAN+rVV10 single point in our DFT code, 2 runs (71 to 82 atoms): 107 to 309 s each on 60 vCPUs (AMD EPYC).", "r²SCAN+rVV10 single points on the whole and its two parts in our DFT code, 2 runs (71 to 82 atoms): 88 to 552 s each on 16 vCPUs (AMD EPYC, Intel Xeon)."]}